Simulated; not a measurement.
{"formula": "Y2PdTe", "space_group": "R3m", "property": "relaxed structure and formation energy", "method": {"name": "r²SCAN+rVV10", "program": "dft"}, "notes": ["A learned potential took the relaxation's first steps, and DFT finished it. No distortion of lower symmetry was looked for, except any that an order of spins or orbitals brings, so the crystal may be unstable against one.", "The values with spin–orbit coupling rest on a further run, with no atom moved. All the others leave it out.", "The hull is built from a list of measured and predicted phases of these elements, in the same method. Most of those were relaxed by a learned potential and then loosely by DFT, which in a few left the potential's cell as it was.", "In our tests the cohesive energies of 22 transition metals missed by 0.4 eV per atom on average, and a compound carries its elements' errors in proportion.", "The states at the Fermi level are averaged over about 0.1 eV.", "A label such as Y1 counts that element's sites, in the structure's order.", "Our list of phases has no other structure of this formula, so none was compared."], "values": {"formation_energy_eV_per_atom": -1.169, "energy_above_hull_meV_per_atom": 73, "cohesive_energy_eV_per_atom": 5.08, "band_gap_eV": 0.0, "states_at_fermi_level_per_eV_per_atom": 0.32, "unenhanced_sommerfeld_coefficient_mJ_per_K2_per_mol_of_atoms": 0.76, "density_g_per_cm3": 6.33, "volume_Å3_per_atom": 27.02, "magnetic_order": "none", "formation_energy_with_spin_orbit_eV_per_atom": -1.162, "band_gap_with_spin_orbit_eV": 0.0, "states_at_fermi_level_with_spin_orbit_per_eV_per_atom": 0.32, "dimensions_of_bonding": 3, "is_polar": true, "nearest_neighbours_Å": {"Y–Pd": 2.83, "Y–Te": 3.18}, "neighbours": {"Y1": "3 Pd at 2.85 Å and 3 Te at 3.18 Å", "Y2": "3 Pd at 2.83 Å and 3 Te at 3.19 Å", "Pd": "6 Y (3 at 2.83 and 3 at 2.85 Å) [octahedron, angles 86 to 95°]", "Te": "6 Y (3 at 3.18 and 3 at 3.19 Å) [TeY₆ trigonal prism]"}, "shortest_distances_of_other_pairs_Å": {"Y–Y": 3.86}, "lowest_mixture_of_other_formulas": [{"formula": "YPd", "space_group": "Cmcm", "share_of_atoms": 0.5, "formation_energy_eV_per_atom": -0.905, "structure_is_from": "the Materials Project"}, {"formula": "YTe", "space_group": "P6_3/mmc", "share_of_atoms": 0.5, "formation_energy_eV_per_atom": -1.578, "structure_is_by_analogy": true}], "energy_above_that_mixture_meV_per_atom": 73}, "structure": {"cell": {"a": 4.166, "c": 21.565}, "sites": [["Y", "3a", 0, 0, 0], ["Y", "3a", 0, 0, 0.1933], ["Pd", "3a", 0, 0, 0.5955], ["Te", "3a", 0, 0, 0.4298]], "relaxed_in": "r²SCAN+rVV10", "before_relaxation": {"source": "a calculated one from the Alexandria database", "space_group": "R3m", "cell": {"a": 4.19, "c": 21.807}, "sites": [["Y", "3a", 0, 0, 0], ["Y", "3a", 0, 0, 0.1924], ["Pd", "3a", 0, 0, 0.5954], ["Te", "3a", 0, 0, 0.4292]]}}, "notes_on_the_results": {"notes": ["Through its 3 Te, each Y shares a face with 1 Y, and corners with 12 Y (Y–Te–Y 82 to 136°). That count leaves out Pd.", "The formation energy is relative to hcp Y (ferromagnetic in r²SCAN+rVV10, unlike the real metal; the moments lower that metal by about 40 meV per Y atom), fcc Pd (ferromagnetic in r²SCAN+rVV10, unlike the real metal; the moments lower that metal by about 10 meV per Pd atom) and trigonal Te.", "The YTe in the mixture lies 35 meV per atom below a measured form, which is in space group Fm-3m (COD 9008769).", "No lower state came from starting with parallel spins."], "on_the_method": {"known_error": "On compounds with a large volume per atom in our tests, it missed measured formation enthalpies by 0.06 eV per atom and volumes by 1.7% on average. Its competing phases and elements may have used any of our builds. Put on one zero, their energies agreed within 0.13 meV per atom in nine of ten, but about one magnetic run in fifty ended in another state."}}, "run_times": {"relaxation_and_ground_state": ["The learned potential PET-MAD, first guess at the structure, which DFT may not use (4 atoms): 13 s on 4 vCPUs (AMD EPYC).", "r²SCAN+rVV10 single point, 4 runs (4 atoms): from 6 s (338 k-points, light settings) to 20 s (338 k-points, spin-polarised, light settings) on 4 vCPUs (Intel Xeon), summing to 51 s.", "r²SCAN+rVV10 relaxation (4 atoms, 392 k-points, 6 steps): 20 s on 4 vCPUs (Intel Xeon).", "r²SCAN+rVV10 relaxation (4 atoms, 2,048 k-points, 4 steps): 35 s on 16 vCPUs (Intel Xeon).", "r²SCAN+rVV10 single point with band energies (4 atoms, 500 k-points, bands at 213 k-points): 17 s on 4 vCPUs (Intel Xeon).", "r²SCAN+rVV10 single point with density of states (4 atoms, 1,372 k-points): 28 s on 4 vCPUs (Intel Xeon).", "r²SCAN+rVV10+SOC single point with density of states (4 atoms, 1,372 k-points): 28 s on 16 vCPUs (Intel Xeon).", "Together these used 25 vCPU-minutes."]}}